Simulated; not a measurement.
{"formula": "Sr2UHfN4", "space_group": "P2/m", "property": "relaxed structure and formation energy", "method": {"name": "r²SCAN", "program": "dft", "known_error": "On compounds of Pa to Cm in our tests, with or without rVV10, it missed over 50 measured formation enthalpies by 0.07 to 0.08 eV per atom and 147 volumes by 2.2% on average. Its competing phases and elements may have used any of our builds. Put on one zero, their energies agreed within 0.13 meV per atom in nine of ten, but about one magnetic run in fifty ended in another state."}, "notes": ["A learned potential took the relaxation's first steps, and DFT finished it. No distortion of lower symmetry was looked for, except any that an order of spins or orbitals brings, so the crystal may be unstable against one.", "The values with spin–orbit coupling rest on a further run, with no atom moved and the spins started along c. All the others leave it out. With Pa to Cm we haven't tested the coupling's effect on the formation energy against measurement, and it can differ much between functionals and between programs.", "The hull is built from a list of measured and predicted phases of these elements, in the same method. Most of those were relaxed by a learned potential and then loosely by DFT, which in a few left the potential's cell as it was.", "In our tests the cohesive energies of 22 transition metals missed by 0.4 eV per atom on average, and a compound carries its elements' errors in proportion.", "In our tests the cohesive energies of Th to Cm missed by up to 1 eV per atom.", "The states at the Fermi level are averaged over about 0.1 eV.", "A label such as Sr1 counts that element's sites, in the structure's order.", "Our list of phases has no other structure of this formula, so none was compared.", "A partly filled 5f shell has several states in r²SCAN, and a calculation can end in one that is up to 0.1 eV per atom above the lowest, with another gap and another ranking of the magnetic orders. In our tests, r²SCAN's volumes for metals with moments on uranium ran from 4% too small to 7% too large. In our tests against measurement, r²SCAN bound U₂N₃ too strongly, by 0.12 to 0.15 eV per atom, though it had UN's formation energy right.", "The moments on uranium are the spins alone, without the orbital moment, which opposes the spin and is usually as large or larger. The real moments on uranium, and their order, may be quite different, and in many such metals they vanish.", "Uranium has no stable isotope, so this crystal is radioactive.", "DFT can miss strong correlation in the 5f bands of uranium, so the real states at the Fermi level may be quite different.", "r²SCAN can give a metal moments that are too large, or that the real one lacks, and can choose the wrong order."], "caution": "Some of these results are doubtful; see the notes after them.", "values": {"formation_energy_eV_per_atom": -1.507, "energy_above_hull_meV_per_atom": 24, "cohesive_energy_eV_per_atom": 5.83, "band_gap_eV": 0.0, "states_at_fermi_level_per_eV_per_atom": 0.36, "unenhanced_sommerfeld_coefficient_mJ_per_K2_per_mol_of_atoms": 0.85, "density_g_per_cm3": 8.79, "volume_Å3_per_atom": 15.3, "magnetic_order": "antiferromagnetic", "kind_of_order_is_decided_in_this_method": false, "net_moment_μB_per_formula_unit": 0.0, "formation_energy_with_spin_orbit_eV_per_atom": -1.521, "band_gap_with_spin_orbit_eV": 0.0, "states_at_fermi_level_with_spin_orbit_per_eV_per_atom": 0.47, "dimensions_of_bonding": 3, "is_polar": false, "nearest_neighbours_Å": {"Hf–N": 2.24, "U–N": 2.3, "Sr–N": 2.66}, "neighbours": {"Sr1": "6 N (4 at 2.70 and 2 at 2.71 Å) [SrN₆ octahedron, angles 80 to 100°]", "Sr2": "6 N (2 at 2.66 and 4 at 2.67 Å) [SrN₆ octahedron, angles 79 to 101°]", "U": "6 N (2 at 2.30 and 4 at 2.35 Å), 4 Hf at 3.44 Å and 2 U at 3.47 Å [UN₆ octahedron, angles 82 to 98°]", "Hf": "6 N (2 at 2.24 and 4 at 2.31 Å), 4 U at 3.44 Å and 2 Hf at 3.47 Å [HfN₆ octahedron, angles 83 to 97°]", "N1": "1 Hf at 2.24 Å, 2 U at 2.35 Å and 3 Sr (2 at 2.67 and 1 at 2.71 Å)", "N2": "1 U at 2.30 Å, 2 Hf at 2.31 Å and 3 Sr (1 at 2.66 and 2 at 2.70 Å)"}, "shortest_distances_of_other_pairs_Å": {"Sr–Sr": 3.44, "Sr–U": 3.57, "Sr–Hf": 3.57}, "lowest_mixture_of_other_formulas": [{"formula": "Sr2UN3", "space_group": "Fddd", "share_of_atoms": 0.5, "formation_energy_eV_per_atom": -1.387, "structure_is_by_analogy": true}, {"formula": "SrHfN2", "space_group": "P4/nmm", "share_of_atoms": 0.333, "formation_energy_eV_per_atom": -1.616, "structure_is_from": "the Materials Project"}, {"formula": "UHfN2", "space_group": "R-3m", "share_of_atoms": 0.167, "formation_energy_eV_per_atom": -1.792, "structure_is_from": "the Materials Project"}], "energy_above_that_mixture_meV_per_atom": 24}, "structure": {"cell": {"a": 5.945, "b": 3.467, "c": 6.244, "beta": 108.03}, "sites": [["Sr", "1a", 0, 0, 0], ["Sr", "1e", 0.5, 0.5, 0], ["U", "1f", 0, 0.5, 0.5], ["Hf", "1g", 0.5, 0, 0.5], ["N", "2m", 0.2436, 0, 0.6977], ["N", "2n", 0.2706, 0.5, 0.3045]], "relaxed_in": "r²SCAN", "before_relaxation": {"source": "a calculated one from the Alexandria database", "space_group": "P2/m", "cell": {"a": 5.929, "b": 3.466, "c": 6.27, "beta": 108.03}, "sites": [["Sr", "1a", 0, 0, 0], ["Sr", "1e", 0.5, 0.5, 0], ["U", "1f", 0, 0.5, 0.5], ["Hf", "1g", 0.5, 0, 0.5], ["N", "2m", 0.2373, 0, 0.6944], ["N", "2n", 0.2674, 0.5, 0.3075]]}}, "notes_on_the_results": {"notes": ["Through its 6 N, Sr1 shares edges with 6 Sr, 4 U and 2 Hf, and corners with 6 Hf. Through its 6 N, Sr2 shares edges with 6 Sr, 2 U and 4 Hf, and corners with 6 U. Through its 6 N, U shares edges with 6 Sr, 2 U and 4 Hf, and corners with 6 Sr. Through its 6 N, Hf shares edges with 6 Sr, 4 U and 2 Hf, and corners with 6 Sr.", "The formation energy is relative to fcc Sr (ferromagnetic in r²SCAN, unlike the real metal; the moments lower that metal by about 8 meV per Sr atom), α-U, hcp Hf and N₂ molecules.", "The magnetic order is undecided, since the lowest states are too close to rank with confidence."]}, "run_times": {"relaxation_and_ground_state": ["The learned potential PET-OMat, first guess at the structure, which DFT may not use (8 atoms): 8 s on 4 vCPUs (AMD EPYC).", "r²SCAN single point, 2 runs (8 atoms): 8 s (80 k-points, spin-polarised) and 11 s (384 k-points, light settings) on 4 vCPUs (AMD EPYC).", "r²SCAN single point, 23 runs (spin-polarised): from 5 s (8 atoms, 384 k-points, light settings) to 34 s (32 atoms, 192 k-points) on 16 vCPUs (AMD EPYC), summing to 5.2 min.", "r²SCAN relaxation, 4 runs (spin-polarised): from 67 s (16 atoms, 189 k-points, 7 steps) to 76 s (16 atoms, 160 k-points, 7 steps) on 16 vCPUs (AMD EPYC), summing to 4.8 min.", "r²SCAN single point with band energies (16 atoms, 384 k-points, bands at 270 k-points, spin-polarised): 35 s on 16 vCPUs (AMD EPYC).", "r²SCAN single point with density of states (16 atoms, 84 k-points, 672-point k-mesh for the density of states, spin-polarised): 16 s on 16 vCPUs (AMD EPYC).", "r²SCAN+SOC single point with density of states (16 atoms, 84 k-points, 672-point k-mesh for the density of states): 78 s on 16 vCPUs (AMD EPYC).", "Together these used 3.3 vCPU-hours."]}}